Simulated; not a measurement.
{"formula": "AlTi7N8", "space_group": "Fm-3m", "property": "orbital make-up of the electronic states", "method": {"name": "r²SCAN, with Löwdin's projections of the states", "program": "our DFT code", "known_error": "In our tests on 61 crystals, our DFT code and VASP agreed within 0.05 eV on a centre and 1 point on a share nine times in ten, but another choice of orbitals often changes a share by 10 to 60% of itself, and typically moves a centre by 0.1 eV, or by 0.3 for an early metal's d and 0.7 for a metal's p."}, "notes": ["Our DFT code projects the states on free atoms' orbitals, made orthogonal by Löwdin's method, and our own script averages over energy, so counts and shares are approximate.", "A shell's centre is the mean energy of the middle 80% of its filled states, over all its element's atoms, and its marks are the means around their 10% and 90% points. Its count includes its share of the bonds, so a formally empty shell has one too.", "What a shell has below the lowest energy that is counted, as in the 2s bands of N, O and F, is left out, so its count can be short.", "Energies are from the Fermi level, and states are counted down to −12 eV. A shell may have gaps between its marks, so its centre is a mean and needn't be a level. Weight in a distant band can pull a mark far out, and the centre too.", "Densities of states are of both spins, and are converged to about 5%, except beside narrow peaks and in dips. Those at the Fermi level are averaged over about 0.1 eV, so beside a steep edge they take in its tail.", "The rest of the states lies in shells that aren't named, such as most elements' outer s, or in no orbital, as between the atoms. Most metals' empty p shells aren't projected on, so their neighbours' counts and shares take in part of that weight."], "structure": {"cell": {"a": 8.427}, "sites": [["Al", "4a", 0, 0, 0], ["Ti", "4b", 0.5, 0.5, 0.5], ["Ti", "24d", 0, 0.25, 0.25], ["N", "8c", 0.25, 0.25, 0.25], ["N", "24e", 0.2422, 0, 0]], "relaxed_in": "r²SCAN", "starting_structure": "an ordered model of a disordered alloy, made by putting other elements into a structure from the Materials Project or the Crystallography Open Database and relaxing it with the learned potential PET-OMat"}, "values": {"filled_shells": {"Al 3p": {"electrons_per_atom": 0.7, "centre_eV": -6.89, "lower_mark_eV": -7.5, "upper_mark_eV": -5.5}, "Ti 3d": {"electrons_per_atom": 2.5, "centre_eV": -4.04, "lower_mark_eV": -7.1, "upper_mark_eV": -0.4}, "N 2p": {"electrons_per_atom": 4.3, "centre_eV": -5.48, "lower_mark_eV": -7.4, "upper_mark_eV": -3.7}}, "states_at_the_fermi_level_per_eV_per_atom": 0.42, "mean_states_per_eV_per_atom_in_ranges_from_the_fermi_level": {"−1.5 to 0 eV": 0.24, "−0.3 to 0 eV": 0.36, "0 to 0.3 eV": 0.41, "0 to 1.5 eV": 0.6}, "shares_at_the_fermi_level_percent": {"Ti 3d": 85, "N 2p": 13, "the rest": 2}, "states_at_the_fermi_level_per_eV_per_atom_of_its_element": {"Al 3p": 0.004, "Ti 3d": 0.81, "N 2p": 0.11}}, "ground_state": {"method": "r²SCAN", "program": "our DFT code", "energy_above_hull_meV_per_atom": 72, "magnetic_order": "none"}, "notes_on_the_results": {"notes": ["Within 1.5 eV of the Fermi level the density of states, per eV and atom and averaged over about 0.1 eV, is highest (1.02) at +1.40 eV. Within 1.5 eV of the Fermi level it is lowest (0.11) at the lower end of that range."]}, "run_times": {"this_property": ["Our DFT code, r²SCAN single point with density of states (16 atoms, 7×7×7 k-mesh, 14×14×14 k-mesh for the density of states): 6 s on 16 vCPUs (AMD EPYC)."]}}